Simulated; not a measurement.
{"formula": "Os4Al13", "space_group": "C2/m", "property": "surface energy and work function", "of": {"face": "(0 0 1)", "termination": "Al, with Al at 0.34 Å and Al at 0.47 Å beneath it as cut"}, "method": {"name": "r²SCAN on a slab", "program": "dft", "known_error": "In our r²SCAN tests, work functions were 0.2 eV too low on average and up to 0.7 (37 faces of 16 crystals), and five elements' mean surface energies within 21% of measurement; compounds' are untested."}, "notes": ["The surface stress is rough: in our test on one face of a metal, it went from 0.8 to 1.9 N/m with the mesh and the thickness.", "The cut breaks 24.3 Al–Al (2.65 to 3.29 Å) and 16.2 Os–Al (2.56 to 2.86 Å) bonds per nm², for the two new faces together.", "The slab is bare and stoichiometric. A learned potential (PET-OMat) chose its cut and starting positions, from which r²SCAN relaxed it. A reconstruction may have been missed, and no other thickness was tried.", "The values leave out spin–orbit coupling."], "values": {"surface_energy_J_per_m2": 1.66, "work_function_eV": 3.99, "tensile_surface_stress_averaged_over_directions_N_per_m": 1.2, "outer_atoms_move_out_from_slab_middle_A": {"Al": -0.19}}, "structure": {"cell": {"a": 17.587, "b": 4.21, "c": 7.801, "beta": 115.99}, "sites": [["Os", "4i", 0.2054, 0, 0.7079], ["Os", "4i", 0.4906, 0, 0.1947], ["Al", "2a", 0, 0, 0], ["Al", "4i", 0.0869, 0, 0.7957], ["Al", "4i", 0.0885, 0, 0.3655], ["Al", "4i", 0.241, 0, 0.3831], ["Al", "4i", 0.2948, 0, 0.0829], ["Al", "4i", 0.3701, 0, 0.8414], ["Al", "4i", 0.4145, 0, 0.4321]], "relaxed_in": "r²SCAN", "starting_structure": "a calculated one from the Materials Project", "slab": {"atoms": 34, "thickness_A": 14.0, "surface_cell": {"a": 4.21, "b": 9.04, "gamma": 76.5}}}, "ground_state": {"method": "r²SCAN", "program": "dft", "energy_above_hull_meV_per_atom": 0, "magnetic_order": "none"}, "notes_on_the_results": {"notes": ["Another cut of this face gives 1.69 J/m²."]}, "run_times": {"this_property": ["The learned potential PET-OMat, first guess at the structure, which DFT may not use (17 atoms): 8 s on 4 vCPUs (AMD EPYC).", "The learned potential PET-OMat, screening and relaxations of candidate slabs, 5 runs: from 39 s (at most 112 atoms, 1 face) to 4.2 min (at most 112 atoms, 14 faces) on 16 vCPUs, summing to 9.1 min.", "r²SCAN relaxation in a fixed cell, 4 runs (cell with vacuum): from 37 s (34 atoms, 36 k-points, 6 steps) to 1.7 min (85 atoms, 16 k-points, 7 steps) on 16 vCPUs (AMD EPYC), summing to 5.1 min.", "r²SCAN single point, 8 runs: from 30 s (17 atoms, 780 k-points) to 99 s (68 atoms, 42 k-points, cell with vacuum) on 16 vCPUs (AMD EPYC), summing to 7.6 min.", "Together these used 5.8 vCPU-hours.", "These runs were for 4 cuts of its faces together."]}}